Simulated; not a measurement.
{"series": "Ions by the loss of C4H6 from MCp(C4H6), in the gas", "what_changes": "the central atom, M", "about": "These values are gathered from the members' own records, and the series may have further members that aren't given here. A pair of members is compared in the methods that have both. The methods disagree on it if two put it in opposite orders, each by more than any stated margin, and it's otherwise too close to tell if one is within that margin. Signs are counted likewise. A percentage is null where the mean size is within the margin. Agreement between methods doesn't show that they're right.", "quantities": [{"quantity": "the threshold at 0 K of dissociative ionisation, in eV", "methods_and_checks": ["A threshold is the least energy that an electron has to bring for the parts at rest, with no barrier or resonance calculated, and a negative one means that the step gives out energy. Single points in PySCF, in a triple-zeta basis with diffuse functions (quadruple zeta for CCSD(T)), on ωB97X-D3(BJ) structures, with a shared spin–orbit shift and, unless the value is vertical, zero-point energy. A member may never have been made. Each ion has the lowest form that any start reached. Other isomers weren't searched for, and may lie lower. The check that follows covers only the members that are marked as within it. On 16 measured thresholds of dissociative ionisation (of halomethanes, three hydrides and three carbonyls), ωB97M-V is off by a mean of 0.25 eV (2.1%), which passes the limit of 3% that was set beforehand, as do its trends."], "members": [{"member": "e⁻ + CoCp(C4H6) → CoCp⁺ + 1,3-C4H6 + 2 e⁻", "ωB97M-V": 8.89, "PBE0-D3(BJ)": 8.96, "r²SCAN-D4": 9.87, "B2GP-PLYP-D3(BJ)": 10.4}, {"member": "e⁻ + RhCp(C4H6) → RhCp⁺ + 1,3-C4H6 + 2 e⁻", "ωB97M-V": 9.62, "PBE0-D3(BJ)": 9.82, "r²SCAN-D4": 10.01, "B2GP-PLYP-D3(BJ)": 10.18}, {"member": "e⁻ + IrCp(C4H6) → IrCp⁺ + 1,3-C4H6 + 2 e⁻", "ωB97M-V": 11.04, "PBE0-D3(BJ)": 11.24, "r²SCAN-D4": 11.3, "B2GP-PLYP-D3(BJ)": 11.37}], "agreement": {"margin": 0.05, "all methods": {"on_each_member's_sign": {"agree": 3, "disagree": 0}, "on_each_pair's_order": {"agree": 2, "disagree": 1}}, "PBE0-D3(BJ) against ωB97M-V": {"on_each_member's_sign": {"agree": 3, "disagree": 0}, "on_each_pair's_order": {"agree": 3, "disagree": 0}, "mean_difference": 0.157, "mean_absolute_difference_as_percent_of_the_mean_size": 1.6, "mean_absolute_difference_in_changes_between_members_as_percent_of_their_mean_size": 6.0}, "r²SCAN-D4 against ωB97M-V": {"on_each_member's_sign": {"agree": 3, "disagree": 0}, "on_each_pair's_order": {"agree": 3, "disagree": 0}, "mean_difference": 0.543, "mean_absolute_difference_as_percent_of_the_mean_size": 5.5, "mean_absolute_difference_in_changes_between_members_as_percent_of_their_mean_size": 33.5}, "B2GP-PLYP-D3(BJ) against ωB97M-V": {"on_each_member's_sign": {"agree": 3, "disagree": 0}, "on_each_pair's_order": {"agree": 2, "disagree": 1}, "mean_difference": 0.8, "mean_absolute_difference_as_percent_of_the_mean_size": 8.1, "mean_absolute_difference_in_changes_between_members_as_percent_of_their_mean_size": 54.9}}}, {"quantity": "the threshold at 0 K of dissociative attachment, with the electron on what remains, in eV", "methods_and_checks": ["A threshold is the least energy that an electron has to bring for the parts at rest, with no barrier or resonance calculated, and a negative one means that the step gives out energy. Single points in PySCF, in a triple-zeta basis with diffuse functions (quadruple zeta for CCSD(T)), on ωB97X-D3(BJ) structures, with a shared spin–orbit shift and, unless the value is vertical, zero-point energy. A member may never have been made. Each ion has the lowest form that any start reached. Other isomers weren't searched for, and may lie lower. Thresholds of attachment aren't checked against measurements."], "members": [{"member": "e⁻ + CoCp(C4H6) → CoCp⁻ + 1,3-C4H6", "note": "CoCp⁻ keeps 1 imaginary mode, of up to 175i cm⁻¹, which pushing the atoms that way didn't remove.", "ωB97M-V": 1.5, "PBE0-D3(BJ)": 1.52, "r²SCAN-D4": 2.14, "B2GP-PLYP-D3(BJ)": 2.57}, {"member": "e⁻ + RhCp(C4H6) → RhCp⁻ + 1,3-C4H6", "ωB97M-V": 2.55, "PBE0-D3(BJ)": 2.65, "r²SCAN-D4": 2.74, "B2GP-PLYP-D3(BJ)": 3.14}, {"member": "e⁻ + IrCp(C4H6) → IrCp⁻ + 1,3-C4H6", "ωB97M-V": 3.56, "PBE0-D3(BJ)": 3.69, "r²SCAN-D4": 3.5, "B2GP-PLYP-D3(BJ)": 3.88}], "agreement": {"margin": 0.05, "all methods": {"on_each_member's_sign": {"agree": 3, "disagree": 0}, "on_each_pair's_order": {"agree": 3, "disagree": 0}}, "PBE0-D3(BJ) against ωB97M-V": {"on_each_member's_sign": {"agree": 3, "disagree": 0}, "on_each_pair's_order": {"agree": 3, "disagree": 0}, "mean_difference": 0.0833, "mean_absolute_difference_as_percent_of_the_mean_size": 3.3, "mean_absolute_difference_in_changes_between_members_as_percent_of_their_mean_size": 5.3}, "r²SCAN-D4 against ωB97M-V": {"on_each_member's_sign": {"agree": 3, "disagree": 0}, "on_each_pair's_order": {"agree": 3, "disagree": 0}, "mean_difference": 0.257, "mean_absolute_difference_as_percent_of_the_mean_size": 11.7, "mean_absolute_difference_in_changes_between_members_as_percent_of_their_mean_size": 34.0}, "B2GP-PLYP-D3(BJ) against ωB97M-V": {"on_each_member's_sign": {"agree": 3, "disagree": 0}, "on_each_pair's_order": {"agree": 3, "disagree": 0}, "mean_difference": 0.66, "mean_absolute_difference_as_percent_of_the_mean_size": 26.0, "mean_absolute_difference_in_changes_between_members_as_percent_of_their_mean_size": 36.4}}}]}